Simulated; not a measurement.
{"formula": "MgTiIr2", "space_group": "Fm-3m", "property": "band gap", "method": {"name": "HSE06, without phonons or spin–orbit coupling, but for the values that name the coupling", "program": "dft", "known_error": "In our tests on nine compounds of Pd, Pt or Ir without moments, none an oxide, fluoride or chloride, HSE06 missed the measured gap by 0.3 eV on average, either way."}, "notes": ["In our tests on eight semiconductors of Ru or Ir, HSE06's gaps were 0.3 eV wider than measured on average, and r²SCAN's were the nearer in six.", "The change that spin–orbit coupling makes to the gap is from HSE06 made self-consistent with it."], "caution": "Some of these results are doubtful; see the notes after them.", "structure": {"cell": {"a": 6.153}, "sites": [["Mg", "4a", 0, 0, 0], ["Ti", "4b", 0.5, 0.5, 0.5], ["Ir", "8c", 0.25, 0.25, 0.25]], "relaxed_in": "r²SCAN", "starting_structure": "a calculated one from the Open Quantum Materials Database"}, "values": {"band_gap_eV": 0.49, "gap_type": "indirect", "valence_top_at": "Γ", "conduction_bottom_at": "X", "least_direct_gap_eV": 0.54, "least_direct_gap_at": "X", "band_gap_with_spin_orbit_eV": 0.16, "gap_type_with_spin_orbit": "direct, or nearly so", "least_direct_gap_with_spin_orbit_eV": 0.16}, "ground_state": {"method": "r²SCAN", "program": "dft", "energy_above_hull_meV_per_atom": 0, "band_gap_eV": 0.15, "band_gap_with_spin_orbit_eV": 0.0, "magnetic_order": "none"}, "notes_on_the_results": {"notes": ["In so narrow a gap the coupling may have inverted the bands, which this calculation doesn't check."]}, "run_times": {"this_property": ["HSE06 single point (4 atoms, 6×6×6 k-mesh): 7 s on 16 vCPUs (AMD EPYC).", "HSE06 single point with band energies (4 atoms, 6×6×6 k-mesh, bands at 3 k-points): 9 s on 16 vCPUs (AMD EPYC).", "HSE06+SOC single point (4 atoms, 6×6×6 k-mesh): 29 s on 16 vCPUs (AMD EPYC).", "HSE06+SOC single point with band energies, 2 runs (4 atoms, 6×6×6 k-mesh, bands at 3 k-points): 65 to 68 s each on 16 vCPUs (AMD EPYC).", "Together these used 47 vCPU-minutes."]}}